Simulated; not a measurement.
{"step": "NiCp(NO)* → Ni(NO)* + (Cp)*", "covered_by": "N(CH3)2*, 3 in the cell, or 2.9 a nm²", "abbreviations": {"Cp": "cyclopentadienyl, C5H5"}, "face": "δ-Ni₂Si(100)", "about": "Part of a network of reactions for the thermal atomic layer deposition of Ni2Si on itself. The slab was cut from the crystal at rev-vdW-DF2's lattice (a = 5.016, b = 3.715, c = 7.040 Å), and is 6.9 Å thick, with its lowest 44% of atoms held and Ni outermost. In rev-vdW-DF2 it had the lowest surface energy, by only 1 to 3%, of 57 endings of 9 low-index faces that aren't polar, each in its smallest cell, at chemical potentials midway between those of the film's equilibria with its two neighbouring solids. In rev-vdW-DF2's tests of this slab with Cl, CO and an adatom, a finer k-mesh than the energies' moved an energy of adsorption by up to 0.007 eV (0.5%), a wider cell (where the site was the same) by 0.009 eV (0.7%), and more held layers by 0.07 eV (5.0%), where the percentages are of those energies' mean size. The film is taken to be this form of the crystal, though it may grow in another, or be amorphous.", "method": "Plane-wave PAW DFT in our DFT code. rev-vdW-DF2 made the structures and vibrations, from starts that learned potentials proposed, and r²SCAN+rVV10, optB88-vdW and RPBE are single points on those structures. optB88-vdW is close kin to rev-vdW-DF2, so their agreement shows little. RPBE has no dispersion, so it binds large fragments too weakly, to the slab and to each other. A star marks what is adsorbed. Energies are electronic, with no zero-point energy unless they say so. PET-MAD ran with D3 dispersion. The slab is Ni48Si24, with its lowest 32 atoms held, in a cell of 1.05 nm² by 25 Å, with a dipole correction. Its k-mesh is 2×2 shifted for structures and 3×3 for energies, which are extrapolated from a Gaussian smearing of 0.2 eV. Each energy had a search for lower electronic states. rev-vdW-DF2's also tested for a magnet, and the other methods have spin only where it found one. In a bond or a structure the slab's atoms are marked (s) and the layer's (l), and z is from the slab's highest atom under the layer alone. Atoms count as bonded within 1.22 times the sum of their covalent radii plus 0.1 Å, and hollows of different stacking aren't told apart. Wavenumbers are with the slab held still, so by the reduced mass the stretch of a bond to one of its atoms is too low, by up to about half where that atom is much the lighter. The layer is held still too, so the stretch of a heavy atom's bond to one of its light atoms can be several times too low. The layer's copies are spectators, and whatever the equation names is added to them. Every structure has that same count, which stay whole on the slab but are arranged anew, and its energy is taken against the layer alone, as its own search arranged it, which needn't be the lowest way. What is added can squeeze the spectators into the rest of a small cell, which can cost more than on a wide face at this coverage. Only a metal atom that is added, bare or in a complex, may bond to spectators, and not if one of its ligands is their like. Any other bond to one counts as another species, and so as another step. Whether such a layer would form, or last at a process's temperature, isn't tested here. Each reactant and product is at its lowest found, in a cell of its own with the whole layer. But NiCp(NO)* was sought by landing the free molecule, so a lower form may lie behind a barrier. A path may pass through such a form, and the values still count from the given one.", "the_layer_alone_in_rev-vdW-DF2": {"copies_by_their_bonds": {"N to 1 Ni and 1 Si": 3}, "it_rebuilds_the_face": "It moves atoms of the slab by up to about 0.8 Å."}, "search": "The learned potential PET-MAD began 32 scans, tried tops in 48 further arrangements of the spectators, and refined the lowest. A further search put DFT's top on the clean face among the spectators. DFT tried only the lowest few paths, and a lower one may exist. Moves between sites, of the spectators too, are taken to be faster than the step.", "known_errors": ["Against 15 barriers of small molecules on Ru, Rh, Ir and NiAl, derived from measurements (three are those of functionals that match molecular beams, one of them RPBE), the mean absolute error was 0.41 eV (46% of the mean size) in rev-vdW-DF2, 0.50 (55%) in r²SCAN+rVV10, 0.35 (39%) in optB88-vdW and 0.16 (18%) in RPBE. On average rev-vdW-DF2 put the 7 from the gas 0.56 eV (77%) too low, the 5 splittings on the surface 0.29 eV (31%) too low and the 3 recombinations 0.28 eV (22%) too high. In rev-vdW-DF2, 29 differences between them of over 0.2 eV (0.87 on average) were 58% off, and 86% had the right sign. So rev-vdW-DF2 missed our pass mark (0.2 eV and 25%, with differences under 50% off and 85% right in sign). RPBE met it. Trends between faces are barely tested. No measured case had a halogen, a precursor or a large ligand, or was on Mo or a silicide.", "In all 26 whole reactions that were checked against tabulated enthalpies (of metal halides, carbonyls and RuO₄), all four methods put the way from the gaseous precursor to the film too far uphill, by a mean 1.6 to 1.9 eV a molecule (47% to 57% of the mean size). Their spread doesn't show this error, and how it's shared among the steps is unknown.", "That check is of clean faces. Among spectators only two values were checked, water's binding among O on Ru and CO's barrier to burning among O on Rh (with 0.44 of a layer, against the measured 0.5), and the mean absolute error was 0.18 eV (20% of the mean size) in rev-vdW-DF2, 0.33 (37%) in r²SCAN+rVV10, 0.18 (21%) in optB88-vdW and 0.27 (30%) in RPBE. These are too few for a pass.", "A lower arrangement may exist. A fragment that is no step's reactant has seldom had such a start.", "Of 161 random states and tops on covered faces, a search twice as long from another seed found one lower by over 0.1 eV for 29 (18%), by 1.12 eV at most, and only a higher one for 25. It found one for 1 of the 2 that had none.", "In 14 random cases with no spin in the narrower cells, VASP's r²SCAN+rVV10 gave the saddles' heights over their two ends within 0.008 eV of this program's on average (1.0% of their mean size), and 0.04 eV at worst."], "outcome": "The top is a saddle that was converged on DFT's forces, with a negative curvature along its mode. DFT relaxations from its two sides gave the structures before and after it. Those could stop at 0.05 eV/Å, so either may be a shelf and no true minimum.", "top_above_the_reactants_eV": {"covered": {"r²SCAN+rVV10": 1.39, "optB88-vdW": 1.39, "RPBE": 1.59}, "clean": {"rev-vdW-DF2": 1.08, "r²SCAN+rVV10": 1.2, "optB88-vdW": 1.05, "RPBE": 1.0}}, "top_above_the_free_molecule_eV": {"covered": {"r²SCAN+rVV10": -1.11, "optB88-vdW": -0.76, "signs": "differ, but only by RPBE's"}, "clean": {"rev-vdW-DF2": -1.85, "r²SCAN+rVV10": -2.07, "optB88-vdW": -1.82, "RPBE": -0.34}}, "rise_of_the_top_from_the_clean_face_eV": {"r²SCAN+rVV10": 0.96, "optB88-vdW": 1.05, "RPBE": 1.75, "signs": "agree"}, "entrance": "PET-MAD pressed the molecule through the layer onto the slab and lifted it off in several ways, and DFT relaxed only the highest point of the lowest one or two, with the height of its centre held and springs that keep its bonds from stretching far, which can raise it. A point whose layer then moved by over 0.8 Å is passed over, so the easiest way in may be lower. It lay 5.1 Å from the slab, and at -0.17 eV against the free molecule in rev-vdW-DF2. So no clear barrier over the gas was seen, but the potential may hide one further in. The layer moved by up to 0.3 Å in that relaxation, so a point further in may lie higher.", "rates": {"about": "By transition-state theory, at kT/h over the highest in free energy of the top and the two sides, with no tunnelling, diffusion or count of equivalent paths. Where two fragments meet, a constant is per site, and is to be multiplied by both coverages. The adsorbate's atoms vibrate harmonically on a rigid slab, with imaginary modes and those under 50 cm⁻¹ raised to that, which understates the entropy of what is loosely bound. They leave out the layer's own vibrations and the entropy of its arrangements. The products apart have no energy here, so no rise to them is counted.", "°C": [200, 300, 400], "forward": {"rev-vdW-DF2_zero_point_change_to_the_top_eV": -0.02, "rev-vdW-DF2_prefactor_over_the_top_at_300_°C_per_s": "2.5e+13", "log10_rate_constant_per_s": {"rev-vdW-DF2": [-1.5, 1.2, 3.0], "r²SCAN+rVV10": [-1.3, 1.3, 3.2], "optB88-vdW": [-1.2, 1.4, 3.2], "RPBE": [-3.4, -0.4, 1.7], "range": [2.2, 1.8, 1.5], "range_without_RPBE": [0.3, 0.2, 0.2]}}, "from_the_gas": {"about": "Of an ideal gas that is trapped at every collision, and then either leaves or takes this step, on 15 sites a nm². It assumes a free way to where the path begins, which may be a ready hole in the layer, so the real chance may be orders of magnitude lower.", "collisions_per_site_and_s_at_10_Pa": [6500.0, 5900.0, 5500.0], "log10_chance_per_collision_if_the_way_in_is_free": {"rev-vdW-DF2": [0.0, 0.0, 0.0], "r²SCAN+rVV10": [0.0, 0.0, 0.0], "optB88-vdW": [0.0, 0.0, 0.0], "RPBE": [-19.9, -17.2, -15.2], "range": [19.9, 17.2, 15.2], "range_without_RPBE": [0.0, 0.0, 0.0]}}}, "in_rev-vdW-DF2": {"apart": {"NiCp(NO)*": "Ni to 4 Ni and 2 Si; C to 1 Ni (×4); N to 1 Ni"}, "along_the_path": {"before": {"eV_against_the_top_on_the_structures_mesh": -0.95, "parting_Ni1–C6_Å": 2.1, "bonded": "Ni to 4 Ni and 2 Si; C to 1 Ni (×3); N to 1 Ni"}, "top": {"eV_against_the_top_on_the_structures_mesh": 0.0, "parting_Ni1–C6_Å": 3.02, "bonded": "Ni to 4 Ni and 2 Si; C to 1 Ni (×3)"}, "after": {"eV_against_the_top_on_the_structures_mesh": -0.15, "parting_Ni1–C6_Å": 3.49, "bonded": "Ni to 4 Ni and 2 Si; C to 1 Ni (×2)"}}, "at_the_top": {"bonds_to_the_slab_Å": {"Ni1–Si(s)": [2.3, 2.37], "Ni1–Ni(s)": [2.45, 2.54, 2.54, 2.65], "C2–Ni(s)": [2.15], "C4–Ni(s)": [2.28], "C10–Ni(s)": [2.09]}, "own_bonds_Å": {"C2–C4": 1.42, "C4–C6": 1.43, "C6–C8": 1.39, "C2–C10": 1.49, "C8–C10": 1.43, "Ni1–N12": 1.7, "N12–O13": 1.19}, "bader_charge_e": -0.59, "bader_charges_e": {"Ni1": 0.2, "C2": -0.14, "C4": -0.12, "C6": -0.04, "C8": -0.05, "C10": -0.16, "N12": -0.01, "O13": -0.43}, "work_function_eV": {"the_layer_alone": 3.64, "with_it": 3.95}, "wavenumbers_cm-1": "164i 104 107 128 143 152 157 172 192 199 231 274 316 511 566 580 614 698 749 767 807 810 902 941 998 1044 1052 1089 1231 1271 1340 1389 1431 1646 2998 3095 3123 3136 3155", "to_the_nearest_spectators_Å": ["H11–H(l) 1.94", "H5–H(l) 1.96", "H9–C(l) 2.73"], "structure_Å": "Ni1 0.00 0.00 0.34; C2 2.89 2.41 1.70; H3 3.80 3.00 1.66; C4 2.82 1.10 2.24; H5 3.66 0.44 2.42; C6 1.52 0.91 2.79; H7 1.19 0.03 3.33; C8 0.77 2.07 2.58; H9 -0.26 2.22 2.92; C10 1.55 3.03 1.85; H11 1.44 4.10 2.06; N12 0.10 -1.22 1.52; O13 0.16 -1.94 2.46; Ni(s) -0.62 -0.24 -2.02; Ni(s) 1.22 1.48 -1.49; Si(s) 1.87 -0.60 -0.86; Si(s) -0.91 1.90 -0.73; Ni(s) 0.20 -2.29 -0.74; Ni(s) -2.47 0.28 -0.21; Ni(s) 3.24 1.14 0.00; Ni(s) 0.72 3.45 -0.02; H(l) 3.14 4.97 2.37; H(l) 5.54 0.42 2.99; C(l) -2.19 3.85 1.91"}}, "doubts": ["Some of these results are doubtful; see the notes after them."], "notes_on_the_results": {"doubts": ["NiCp(NO)* has a ring that lies on the surface, and holds its Ni by only one carbon, so it's well on the way to splitting.", "NiCp(NO)* on the clean face has a ring that lies on the slab, and holds its Ni by only one carbon, so it's well on the way to splitting."]}, "run_times": ["a search for a fragment's layers with the learned potential PET-MAD (144 atoms): 4,009 s on 16 vCPUs (AMD EPYC).", "anneals by molecular dynamics, and relaxations with a learned potential, and not DFT (99 atoms): 68 s on one shared H100.", "relaxations with a learned potential, and not DFT (99 atoms): 1 s on one shared H100.", "rev-vdW-DF2 relaxation of a slab in our DFT code, 5 runs (99 atoms): 47 to 139 s each on 16 vCPUs (AMD EPYC, Intel Xeon).", "rev-vdW-DF2 single point on a slab in our DFT code, with a search for lower electronic states, 3 runs (99 to 112 atoms): 27 to 805 s each on 16 vCPUs (AMD EPYC, Intel Xeon).", "a search for a fragment's poses with the learned potential PET-MAD (85 atoms): 647 s on 16 vCPUs (AMD EPYC).", "a search for a step's saddles with the learned potential PET-MAD, 3 runs (85 to 112 atoms): 869 to 1,571 s each on 16 vCPUs (AMD EPYC, Intel Xeon).", "a search for a fragment's poses among spectators with the learned potential PET-MAD (112 atoms): 3,362 s on 16 vCPUs (Intel Xeon).", "rev-vdW-DF2 search for a saddle and its ends in our DFT code, with the learned potential PET-MAD choosing the steps, 2 runs (112 atoms): 957 to 1,055 s each on 16 vCPUs (Intel Xeon).", "r²SCAN+rVV10 single point on a slab in our DFT code, with a search for lower electronic states, 2 runs (99 to 112 atoms): 137 to 334 s each on 16 vCPUs (AMD EPYC, Intel Xeon).", "optB88-vdW single point on a slab in our DFT code, with a search for lower electronic states, 2 runs (99 to 112 atoms): 55 to 57 s each on 16 vCPUs (AMD EPYC, Intel Xeon).", "RPBE single point on a slab in our DFT code, with a search for lower electronic states, 2 runs (99 to 112 atoms): 34 to 106 s each on 16 vCPUs (AMD EPYC, Intel Xeon).", "rev-vdW-DF2 force constants of an adsorbate by finite differences in our DFT code, 3 runs (112 atoms): 571 to 692 s each on 16 vCPUs (Intel Xeon)."]}